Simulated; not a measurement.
{"formula": "YZrAu4Zn2", "space_group": "P4/mmm", "property": "relaxed structure and formation energy", "method": {"name": "r²SCAN", "program": "our DFT code", "known_error": "On alloys and other crystals with few anions or none in our tests, it missed measured formation enthalpies by 0.05 eV per atom and volumes by 1.5% on average. Its competing phases and elements may have used any of our builds. Put on one zero, their energies agreed within 0.13 meV per atom in nine of ten, but about one magnetic run in fifty ended in another state."}, "notes": ["A learned potential took the relaxation's first steps, and DFT finished it. No distortion of lower symmetry was looked for, except any that an order of spins or orbitals brings, so the crystal may be unstable against one.", "The values with spin–orbit coupling rest on a further run, with no atom moved. All the others leave it out. In our tests on six compounds, our DFT code and VASP differed by 0.01 eV per atom on average in the coupling's effect on the formation energy.", "The hull is built from a list of measured and predicted phases of these elements, in the same method. Most of those were relaxed by a learned potential and then loosely by DFT, which in a few left the potential's cell as it was.", "In our tests the cohesive energies of 22 transition metals missed by 0.4 eV per atom on average, and a compound carries its elements' errors in proportion.", "The states at the Fermi level are averaged over about 0.1 eV.", "A label such as Zn1 counts that element's sites, in the structure's order.", "Our list of phases has no other structure of this formula, so none was compared."], "structure": {"cell": {"a": 4.73, "c": 6.652}, "sites": [["Y", "1a", 0, 0, 0], ["Zr", "1d", 0.5, 0.5, 0.5], ["Au", "4i", 0, 0.5, 0.2652], ["Zn", "1b", 0, 0, 0.5], ["Zn", "1c", 0.5, 0.5, 0]], "relaxed_in": "r²SCAN", "before_relaxation": {"source": "a calculated one from the Open Quantum Materials Database", "space_group": "P4/mmm", "cell": {"a": 4.766, "c": 6.727}, "sites": [["Y", "1a", 0, 0, 0], ["Zr", "1d", 0.5, 0.5, 0.5], ["Au", "4i", 0, 0.5, 0.2645], ["Zn", "1b", 0, 0, 0.5], ["Zn", "1c", 0.5, 0.5, 0]]}}, "values": {"formation_energy_eV_per_atom": -0.583, "energy_above_hull_meV_per_atom": 40, "cohesive_energy_eV_per_atom": 3.89, "band_gap_eV": 0.0, "states_at_fermi_level_per_eV_per_atom": 0.48, "unenhanced_sommerfeld_coefficient_mJ_per_K2_per_mol_of_atoms": 1.14, "density_g_per_cm3": 12.26, "volume_Å3_per_atom": 18.61, "magnetic_order": "none", "formation_energy_with_spin_orbit_eV_per_atom": -0.6, "band_gap_with_spin_orbit_eV": 0.0, "states_at_fermi_level_with_spin_orbit_per_eV_per_atom": 0.47, "dimensions_of_bonding": 3, "is_polar": false, "nearest_neighbours_Å": {"Au–Zn": 2.83, "Zr–Au": 2.83, "Y–Au": 2.95}, "neighbours": {"Y": "8 Au at 2.95 Å and 6 Zn (2 at 3.33 and 4 at 3.34 Å)", "Zr": "8 Au at 2.83 Å and 6 Zn (2 at 3.33 and 4 at 3.34 Å)", "Au": "2 Zr at 2.83 Å, 4 Zn (2 at 2.83 and 2 at 2.95 Å), 2 Y at 2.95 Å and 5 Au (1 at 3.12 and 4 at 3.34 Å)", "Zn1": "8 Au at 2.83 Å and 2 Y at 3.33 Å", "Zn2": "8 Au at 2.95 Å, 2 Zr at 3.33 Å and 4 Y at 3.34 Å"}, "lowest_mixture_of_other_formulas": [{"formula": "YAu2Zn3", "space_group": "P6/mmm", "share_of_atoms": 0.5, "formation_energy_eV_per_atom": -0.538, "structure_is_from": "OQMD"}, {"formula": "ZrAu2", "space_group": "I4/mmm", "share_of_atoms": 0.375, "formation_energy_eV_per_atom": -0.637, "structure_is_from": "the Materials Project"}, {"formula": "YAu2", "space_group": "I4/mmm", "share_of_atoms": 0.125, "formation_energy_eV_per_atom": -0.919, "structure_is_from": "the Materials Project"}], "energy_above_that_mixture_meV_per_atom": 40}, "notes_on_the_results": {"notes": ["The formation energy is relative to hcp Y (ferromagnetic in r²SCAN, unlike the real metal; the moments lower that metal by about 40 meV per Y atom), ω-Zr (lower in r²SCAN than its usual form), fcc Au and hcp Zn.", "No lower state came from starting with parallel or opposed spins."]}, "run_times": {"relaxation_and_ground_state": ["The learned potential PET-MAD, first guess at the structure, which DFT may not use (8 atoms): 18 s on 4 vCPUs (AMD EPYC).", "Our DFT code, r²SCAN single point, 10 runs: from 8 s (8 atoms, 256 k-points, light settings) to 36 s (16 atoms, 128 k-points, spin-polarised, light settings) on 4 vCPUs (AMD EPYC), summing to 2.9 min.", "Our DFT code, r²SCAN single point (16 atoms, 108 k-points, spin-polarised, light settings): 14 s on 16 vCPUs (AMD EPYC).", "Our DFT code, r²SCAN relaxation (8 atoms, 256 k-points, 4 steps): 18 s on 4 vCPUs (AMD EPYC).", "Our DFT code, r²SCAN relaxation (8 atoms, 576 k-points, 4 steps): 10 s on 16 vCPUs (AMD EPYC).", "Our DFT code, r²SCAN single point with band energies (8 atoms, 294 k-points, bands at 157 k-points): 18 s on 4 vCPUs (AMD EPYC).", "Our DFT code, r²SCAN single point with density of states (8 atoms, 108 k-points, 864-point k-mesh for the density of states): 15 s on 4 vCPUs (AMD EPYC).", "Our DFT code, r²SCAN+SOC single point with density of states (8 atoms, 108 k-points, 864-point k-mesh for the density of states): 17 s on 16 vCPUs (AMD EPYC).", "Together these used 27 vCPU-minutes."]}}